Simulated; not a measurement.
{"formula": "CsNaBiF6", "space_group": "P-31c", "property": "effective masses", "method": {"name": "r²SCAN without spin–orbit coupling or phonons, as the bare bands' conductivity masses, averaged over each edge's carriers at 300 K", "program": "The DFT code and BoltzTraP2 26.3.1"}, "notes": ["A carrier's mass is the harmonic mean over directions.", "The distance to the next band is the least at one k-point, among the states within 0.1 eV of the edge.", "The masses are averaged over magnetic domains.", "The moments are held in their order, which a real crystal may have lost at 300 K. Another order, even of nearly the same energy, can halve or double a heavy mass.", "Values are capped at 50 mₑ. A heavier mass is only rough, and the interpolation's noise can make it far too light.", "The remaining notes are on the crystal's structure and ground state.", "r²SCAN can choose the wrong magnetic order, or give one to a crystal that really has none."], "caution": "Some of these results are doubtful; see the notes after them.", "values": {"electron_mass_mₑ": 18, "electron_masses_by_direction_mₑ": {"in the ab plane": 13, "along c": "over 50"}, "electron_density_of_states_mass_mₑ": 9.6, "effective_density_of_conduction_states_at_300_K_per_cm3": 7.4e+20, "distance_to_the_next_conduction_band_of_its_spin_eV": 0.0, "hole_mass_mₑ": 24, "hole_masses_by_direction_mₑ": {"in the ab plane": 16, "along c": "over 50"}, "hole_density_of_states_mass_mₑ": 16, "effective_density_of_valence_states_at_300_K_per_cm3": 1.6e+21, "distance_to_the_next_valence_band_of_its_spin_eV": 0.0}, "structure": {"cell": {"a": 5.998, "c": 12.694}, "sites": [["Cs", "2b", 0, 0, 0], ["Na", "2c", "1/3", "2/3", 0.25], ["Bi", "2d", "2/3", "1/3", 0.25], ["F", "12i", 0.0209, 0.3929, 0.6553]], "relaxed_in": "r²SCAN", "starting_structure": "a calculated one from the Alexandria database"}, "ground_state": {"method": "r²SCAN", "program": "dft", "energy_above_hull_meV_per_atom": 67, "magnetic_order": "antiferromagnetic"}, "notes_on_the_results": {"notes": ["Electrons: 13.4 mₑ in the ab plane and 63 along c, with a harmonic mean of 18.2. Their density-of-states mass, with all bands and valleys, is 9.58 mₑ. At the edge's own wavevector, the next band of its spin lies 0.04 eV higher. Among the states within 0.1 eV of the edge, that vertical distance falls to zero.", "Holes: 16.3 mₑ in the ab plane and 230 along c, with a harmonic mean of 23.7. Their density-of-states mass, with all bands and valleys, is 16.2 mₑ. At the edge's own wavevector, the next band of its spin lies 0.01 eV lower. Among the states within 0.1 eV of the edge, that vertical distance falls to zero.", "The gap of these bands, 0.63 eV, is well under HSE06's, 1.54, so their edges may be other states than the real ones, or have other shapes.", "The magnetic cell is twice as large as the crystal's primitive cell. That folds the bands, so the next band can be the same one, brought from another wavevector.", "The remaining notes are on the crystal's structure and ground state.", "Each spin is spread over several atoms or lies between them. The spin density's absolute value adds up to 1.11 μB per formula unit, and the moments within atomic spheres, without their signs, to 0.87. The state that counts as parallel spins has a net moment of 1.00 μB per formula unit.", "The ground state's band edges weren't searched for again with spin–orbit coupling, so its gap with that may be too wide.", "Where a spin is spread over several atoms, as here, the gap in r²SCAN was typically about half of HSE06's in our tests.", "By the formula's charges, its Bi has a partly filled s shell, so in the real crystal those ions may split into two valences, and have no moments. In our tests the lowest forms of BaBiO₃, SrBiO₃ and BiO₂ had two Bi sites and no moments."], "on_the_method": {"known_error": "We have no test on magnets or on bands as narrow as its electrons' and holes', whose masses depend strongly on the functional, and whose real carriers often hop as small polarons."}}, "run_times": {"this_property": ["r²SCAN single point with band energies, 4 runs (36 atoms, 72 k-points, spin-polarised): from 60 s (bands at 26 k-points) to 8.7 min (bands at 320 k-points) on 16 vCPUs (Intel Xeon), summing to 19 min.", "r²SCAN single point with band energies (36 atoms, 72 k-points, bands at 1 k-point, spin-polarised): 1.7 min on 4 vCPUs (Intel Xeon).", "BoltzTraP2, band interpolation and Boltzmann transport (36 atoms, 8 bands, 100 irreducible k-points): 5 s on 4 vCPUs (AMD EPYC).", "Together these used 5.3 vCPU-hours."]}}